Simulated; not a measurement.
{"formula": "Ga(NH3)F3", "space_group": "Aem2", "property": "lattice thermal conductivity", "of": {"temperature_K": 300}, "method": {"name": "harmonic phonons by finite displacements in r²SCAN+rVV10", "program": "Our DFT code for the forces and phonopy 4.13 for the interpolation, with our own scripts for the force constants and sums", "known_error": "In our tests of r²SCAN, 11 of 136 crystals with a measured structure had an imaginary mode, and in 7 crystals whose lowest mode was at 20i to 73i cm⁻¹, VASP's lay within 9 cm⁻¹ of it."}, "notes": ["The remaining notes are on the crystal's structure and ground state.", "The gap in r²SCAN+rVV10 is typically 20 to 30% too narrow, by our tests."], "caution": "Some of these results are doubtful; see the notes after them.", "structure": {"cell": {"a": 5.416, "b": 5.428, "c": 9.566}, "sites": [["Ga", "4c", 0.2514, 0.25, 0], ["N", "4c", 0.2022, 0.25, 0.2038], ["H", "4c", 0.0198, 0.25, 0.2319], ["H", "8d", 0.2813, 0.0981, 0.2481], ["F", "4a", 0, 0, 0.4765], ["F", "4b", 0.5, 0, 0.0175], ["F", "4c", 0.2951, 0.25, 0.8087]], "relaxed_in": "r²SCAN+rVV10", "starting_structure": "a measured one from the Crystallography Open Database"}, "values": {"conductivity_W_per_m_K": null}, "ground_state": {"method": "r²SCAN+rVV10", "program": "our DFT code", "energy_above_hull_meV_per_atom": 0, "magnetic_order": "none"}, "notes_on_the_results": {"notes": ["No conductivity was calculated, since the Boltzmann equation needs every phonon to be real.", "There are imaginary modes at 2 of the 6 wavevectors that were calculated. The lowest calculated mode is 57i cm⁻¹ at Γ. It has 100% of its kinetic energy on F. F moves furthest. So the crystal would distort at 0 K, unless zero-point motion prevents it. Heat can make such a structure stable, which harmonic phonons can't show."]}, "run_times": {"this_property": ["Our DFT code, r²SCAN+rVV10 single point (16 atoms, 128 k-points): 20 s on 4 vCPUs (AMD EPYC).", "Our DFT code, r²SCAN+rVV10 single point, 124 runs: from 5 s (16 atoms, 128 k-points) to 18 s (32 atoms, 64 k-points) on 16 vCPUs, summing to 23 min.", "Our DFT code, r²SCAN DFPT permittivity and Born charges with their ground state (16 atoms, 72 k-points, further k-points of its own for the field's response): 9 s on 16 vCPUs (AMD EPYC).", "phonopy, phonon spectrum and thermal properties from given force constants (16 atoms): 6 s on 4 vCPUs (AMD EPYC).", "phonopy, phonon density of states from given force constants (16 atoms): 3 s on 4 vCPUs (AMD EPYC).", "Together these used 6.1 vCPU-hours."]}}